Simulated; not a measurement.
{"formula": "Na2RhTeO6", "space_group": "R3", "property": "altermagnetism and spin splitting", "method": {"name": "r²SCAN", "program": "dft", "known_error": "Its classing of a given order agreed with a second analysis for all 137 antiferromagnets in our tests, so it is as sure as the calculated order and structure."}, "notes": ["These values belong to the calculated collinear order, which may well not be the real one, and another order would have others.", "The values leave out spin–orbit coupling.", "The remaining notes are on the crystal's structure and ground state.", "The magnetic orders were compared without spin–orbit coupling, which is strong on Rh, and can change which is lowest.", "r²SCAN can choose the wrong magnetic order, or give one to a crystal that really has none."], "caution": "The crystal's structure or ground state is in some doubt; see the notes after the results.", "values": {"is_altermagnet": false, "largest_spin_moment_within_a_sphere_μB": 0.5}, "structure": {"cell": {"a": 5.238, "c": 15.808}, "sites": [["Na", "3a", 0, 0, 0], ["Na", "3a", 0, 0, 0.2817], ["Rh", "3a", 0, 0, 0.4753], ["Te", "3a", 0, 0, 0.8019], ["O", "9b", -0.0003, 0.3803, 0.0691], ["O", "9b", 0.0528, 0.7045, 0.5415]], "relaxed_in": "r²SCAN", "starting_structure": "a calculated one, made by putting other elements into a structure from the Materials Project or the Crystallography Open Database and relaxing it with the learned potential PET-OMat"}, "ground_state": {"method": "r²SCAN", "program": "dft", "energy_above_hull_meV_per_atom": 6, "magnetic_order": "antiferromagnetic", "kind_of_order_is_decided_in_this_method": false}, "notes_on_the_results": {"notes": ["In the calculated order, spins are opposed in 2/3 of the Rh–Rh pairs at 5.24 Å and in half at 6.08 Å. The real crystal's pattern can be another.", "It isn't an altermagnet, since a translation takes one spin's atoms to the other's, which makes the two spins' bands the same at every k-point. None of the orders that were searched is one.", "The remaining notes are on the crystal's structure and ground state.", "The magnetic order is undecided, since the lowest states are too close to rank with confidence.", "The gap depends on the order: in r²SCAN and on the same k-points, another state, with a net moment of 1.0 μB per formula unit, has a gap that is 0.13 eV narrower.", "In its magnetic order, a distortion strains the crystal by up to 0.6% and shifts atoms by up to 0.06 Å, which is averaged out in the structure that is given.", "Without a U, the gap in r²SCAN of a compound with moments on an open d shell can be several times too narrow."]}}